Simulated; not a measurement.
{"formula": "Fe5Rh6Cu", "space_group": "Cmmm", "property": "Bader charges", "method": {"name": "r²SCAN, with Bader's analysis of the density", "program": "our DFT code", "known_error": "In our tests on over 100 crystals, our DFT code's and VASP's mean charges of an element differed by 0.01 e in the median, and by about 0.3 e at most, in perchlorates, where our DFT code's match a calculation with all the electrons."}, "notes": ["A Bader charge is not an oxidation state: in a salt it's usually smaller, and in an alloy it also counts how the atoms share the space.", "Our own script averages the atoms' charges, and gives any maximum of the density on a bond between two like atoms of a non-metal or metalloid to those atoms.", "Electrons between the atoms, as in an electride, count as an atom's unless the density has a maximum there.", "The remaining notes are on the crystal's structure and ground state.", "r²SCAN can give a metal moments that are too large, or that the real one lacks, and can choose the wrong order."], "caution": "The crystal's structure or ground state is in some doubt; see the notes after the results.", "values": {"mean_charges_e": {"Fe": 0.71, "Rh": -0.61, "Cu": 0.12}, "mean_basin_volumes_Å3": {"Fe": 10.2, "Rh": 16.3, "Cu": 11.0}}, "structure": {"cell": {"a": 4.226, "b": 12.66, "c": 5.969}, "sites": [["Fe", "2a", 0, 0, 0], ["Fe", "4i", 0, 0.3326, 0], ["Fe", "4j", 0, 0.3381, 0.5], ["Rh", "4l", 0, 0.5, 0.2446], ["Rh", "8n", 0, 0.1692, 0.2495], ["Cu", "2d", 0, 0, 0.5]], "relaxed_in": "r²SCAN", "starting_structure": "a calculated one from the Alexandria database"}, "ground_state": {"method": "r²SCAN", "program": "our DFT code", "energy_above_hull_meV_per_atom": 0, "magnetic_order": "ferromagnetic"}, "notes_on_the_results": {"notes": ["The remaining notes are on the crystal's structure and ground state.", "The ground state leaves out spin–orbit coupling, which is strong on Rh, and can change or remove the moments, and with them the order and any gap."]}, "run_times": {"this_property": ["Our DFT code, r²SCAN single point with Bader charges (12 atoms, 540 k-points, spin-polarised): 55 s on 16 vCPUs (AMD EPYC)."]}}